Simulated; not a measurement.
{"formula": "MgTiCo2", "space_group": "Fm-3m", "property": "Bader charges", "method": {"name": "r²SCAN, with Bader's analysis of the density", "program": "our DFT code", "known_error": "In our tests on over 100 crystals, our DFT code's and VASP's mean charges of an element differed by 0.01 e in the median, and by about 0.3 e at most, in perchlorates, where our DFT code's match a calculation with all the electrons."}, "notes": ["A Bader charge is not an oxidation state: in a salt it's usually smaller, and in an alloy it also counts how the atoms share the space.", "Our own script averages the atoms' charges, and gives any maximum of the density on a bond between two like atoms of a non-metal or metalloid to those atoms.", "Electrons between the atoms, as in an electride, count as an atom's unless the density has a maximum there.", "The remaining notes are on the crystal's structure and ground state.", "r²SCAN puts the magnetic metals Cr, Fe and Co too low in energy beside many of their compounds, so one that has been made can seem unstable, most of all where that element is among its competing phases.", "r²SCAN can give a metal moments that are too large, or that the real one lacks, and can choose the wrong order."], "caution": "The crystal's structure or ground state is in some doubt; see the notes after the results.", "structure": {"cell": {"a": 5.955}, "sites": [["Mg", "4a", 0, 0, 0], ["Ti", "4b", 0.5, 0.5, 0.5], ["Co", "8c", 0.25, 0.25, 0.25]], "relaxed_in": "r²SCAN", "starting_structure": "a calculated one from the Alexandria database"}, "values": {"mean_charges_e": {"Mg": 1.56, "Ti": 1.24, "Co": -1.4}, "mean_basin_volumes_Å3": {"Mg": 4.9, "Ti": 10.4, "Co": 18.7}}, "ground_state": {"method": "r²SCAN", "program": "our DFT code", "energy_above_hull_meV_per_atom": 86, "magnetic_order": "antiferromagnetic"}, "notes_on_the_results": {"notes": ["The remaining notes are on the crystal's structure and ground state.", "Another structure of this formula, one from Alexandria in space group P4/mmm, lies 51 meV per atom below the crystal.", "In its magnetic order, a distortion strains the crystal by up to 1.6%, which is averaged out in the structure that is given."]}, "run_times": {"this_property": ["Our DFT code, r²SCAN single point with Bader charges (8 atoms, 768 k-points, spin-polarised): 1.9 min on 4 vCPUs (Intel Xeon)."]}}